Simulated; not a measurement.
{"formula": "Cs2RbVBr6", "space_group": "Fm-3m", "property": "magnetic ground state among collinear orders", "method": {"name": "r²SCAN+U+rVV10 (U = 1 eV on V)", "program": "dft", "known_error": "On oxides and halides with a U in our tests, it told rightly whether a magnet has a net moment or is an antiferromagnet in 158 of 184, missed measured ordered moments by 0.3 μB on average, and gave an order to 10 of 11 that really have none. Its competing phases and elements may have used any of our builds. Put on one zero, their energies agreed within 0.13 meV per atom in nine of ten, but about one magnetic run in fifty ended in another state."}, "notes": ["The moments are spins alone, and a site's is that within a sphere whose radius is about 0.4 of its atom's shortest bond.", "In our tests on five chlorides and bromides, the gap in r²SCAN with a U was up to 1.5 eV too narrow."], "caution": "Some of these results are doubtful; see the notes after them.", "values": {"magnetic_order": "ferromagnetic", "kind_of_order_is_decided_in_this_method": false, "net_moment_μB_per_formula_unit": 2.0, "magnetisation_T": 0.063, "site_moments_μB": {"V": 1.83}, "list_of_orders": [{"order": "spins opposed in half of the V–V pairs at 8.06 Å", "energy_meV_per_magnetic_atom": -0.2}, {"order": "spins opposed in 2/3 of the V–V pairs at 8.06 Å", "energy_meV_per_magnetic_atom": -0.1}, {"order": "parallel spins", "energy_meV_per_magnetic_atom": 0}, {"order": "no moments", "energy_meV_per_magnetic_atom": 1940}]}, "structure": {"cell": {"a": 11.399}, "sites": [["Cs", "8c", 0.25, 0.25, 0.25], ["Rb", "4a", 0, 0, 0], ["V", "4b", 0.5, 0.5, 0.5], ["Br", "24e", 0.2772, 0, 0]], "relaxed_in": "r²SCAN+U+rVV10 (U = 1 eV on V)", "starting_structure": "a calculated one from the Alexandria database"}, "ground_state": {"method": "r²SCAN+U+rVV10", "program": "dft", "energy_above_hull_meV_per_atom": 39}, "notes_on_the_results": {"notes": ["By their coarse meshes of k-points, the list's energies can be several meV off.", "The magnetic order is undecided, since the lowest states are too close to rank with confidence. One of them has opposed spins and no net moment, and the values are for another. The spins lie 8.1 Å or more apart and hardly couple, so they would be paramagnetic at all but the lowest temperatures.", "No state is clearly lower than this one, of those found from four collinear starts. The list's distances and energies, per V, are from rougher runs with fewer k-points, on the structure relaxed from parallel spins. With the full k-points, and relaxed only where that promised a gain, the best other state lies 0.2 meV per V lower. That is so slight that parallel spins are shown by convention. The gap depends on the order: in r²SCAN+U+rVV10 and on the same k-points, another state, with opposed spins and no net moment, has a gap that is 0.09 eV wider.", "The electrons with a U may settle in several states, and this is the lowest that a search found in this cell. The orbitals with a U have less symmetry than the starting structure, and the atoms were free to follow. A run that starts from free atoms' orbitals, with high parallel spins, ends instead in a metal. That lies 48 meV per atom above the lowest state that a search of the orbitals finds, with both on a starting guess that a learned potential had relaxed and DFT hadn't."]}}